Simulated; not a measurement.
{"formula": "CoZnSn", "space_group": "Cmcm", "property": "relaxed structure and formation energy", "method": {"name": "r²SCAN", "program": "dft", "known_error": "On magnetic metals in our tests, it missed measured formation enthalpies by 0.08 eV per atom and volumes by 2% on average. Its competing phases and elements may have used any of our builds. Put on one zero, their energies agreed within 0.13 meV per atom in nine of ten, but about one magnetic run in fifty ended in another state."}, "notes": ["A learned potential took the relaxation's first steps, and DFT finished it. No distortion of lower symmetry was looked for, except any that an order of spins or orbitals brings, so the crystal may be unstable against one.", "The values with spin–orbit coupling rest on a further run, with no atom moved and the spins started along c. All the others leave it out.", "The hull is built from a list of measured and predicted phases of these elements, in the same method. Most of those were relaxed by a learned potential and then loosely by DFT, which in a few left the potential's cell as it was.", "In our tests the cohesive energies of 22 transition metals missed by 0.4 eV per atom on average, and a compound carries its elements' errors in proportion.", "The states at the Fermi level are averaged over about 0.1 eV.", "Our list of phases has no other structure of this formula, so none was compared.", "r²SCAN puts the magnetic metals Cr, Fe and Co too low in energy beside many of their compounds, so one that has been made can seem unstable, most of all where that element is among its competing phases. In our tests, the formation energies of CoSb, Co₂P, Zr₂Co, HfCo₂, FeGe, FeSi and Cr₃Si lay about 0.1 to 0.2 eV per atom above measured ones, but those of Pt's alloys with Cr or Fe (CrPt₃, FePt, FePt₃ and Fe₃Pt) lay about as far below. r²SCAN puts grey tin, the reference for Sn, about 0.1 eV per atom too far below white tin, the metal (against the real difference in Mehl et al., arXiv:2010.07168). So a metal's formation energy can be about 0.1 eV too high for each Sn atom, as our fit to measured intermetallics also finds, with a wide scatter. That changes its energy above the hull only where elemental Sn is a competing phase.", "r²SCAN can give a metal moments that are too large, or that the real one lacks, and can choose the wrong order."], "values": {"formation_energy_eV_per_atom": 0.05, "energy_above_hull_meV_per_atom": 88, "cohesive_energy_eV_per_atom": 3.1, "band_gap_eV": 0.0, "states_at_fermi_level_per_eV_per_atom": 0.22, "unenhanced_sommerfeld_coefficient_mJ_per_K2_per_mol_of_atoms": 0.51, "density_g_per_cm3": 8.79, "volume_Å3_per_atom": 15.3, "magnetic_order": "antiferromagnetic", "kind_of_order_is_decided_in_this_method": true, "net_moment_μB_per_formula_unit": 0.0, "formation_energy_with_spin_orbit_eV_per_atom": 0.051, "band_gap_with_spin_orbit_eV": 0.0, "states_at_fermi_level_with_spin_orbit_per_eV_per_atom": 0.22, "dimensions_of_bonding": 3, "is_polar": false, "nearest_neighbours_Å": {"Co–Zn": 2.47, "Co–Sn": 2.66}, "neighbours": {"Co": "4 Zn at 2.47 Å and 5 Sn (1 at 2.66, 2 at 2.72 and 2 at 2.80 Å)", "Zn": "4 Co at 2.47 Å, 2 Zn at 2.59 Å and 6 Sn (2 at 2.98 and 4 at 2.99 Å)", "Sn": "5 Co (1 at 2.66, 2 at 2.72 and 2 at 2.80 Å), 6 Zn (2 at 2.98 and 4 at 2.99 Å) and 4 Sn at 3.34 Å"}, "shortest_distances_of_other_pairs_Å": {"Co–Co": 3.03}, "lowest_mixture_of_other_formulas": [{"formula": "Co2Zn3", "space_group": "P4_132", "share_of_atoms": 0.556, "formation_energy_eV_per_atom": -0.069, "structure_is_from": "our own calculations"}, {"formula": "Sn", "share_of_atoms": 0.333}, {"formula": "Co", "share_of_atoms": 0.111}], "energy_above_that_mixture_meV_per_atom": 88}, "structure": {"cell": {"a": 3.896, "b": 9.106, "c": 5.175}, "sites": [["Co", "4c", 0, 0.4132, 0.25], ["Zn", "4a", 0, 0, 0], ["Sn", "4c", 0, 0.7049, 0.25]], "relaxed_in": "r²SCAN", "before_relaxation": {"source": "a calculated one from the Alexandria database", "space_group": "Cmcm", "cell": {"a": 3.925, "b": 9.172, "c": 5.208}, "sites": [["Co", "4c", 0, 0.4139, 0.25], ["Zn", "4a", 0, 0, 0], ["Sn", "4c", 0, 0.7054, 0.25]]}}, "notes_on_the_results": {"notes": ["The formation energy is relative to ferromagnetic fcc Co (lower in r²SCAN than its usual form), hcp Zn and grey Sn.", "It has no gap, as the valence and conduction bands overlap, by at least 0.49 eV.", "With spin–orbit coupling it has no gap, as the valence and conduction bands overlap by at least 0.49 eV. Without it there is none, as they overlap by at least 0.49 eV. The two overlaps come from different k-points, so a change in them needn't all be the coupling's."]}, "run_times": {"relaxation_and_ground_state": ["The learned potential PET-OMat, first guess at the structure, which DFT may not use (6 atoms): 8 s on 4 vCPUs (Intel Xeon).", "r²SCAN single point, 8 runs: from 8 s (6 atoms, 576 k-points, light settings) to 22 s (6 atoms, 480 k-points, spin-polarised, light settings) on 4 vCPUs (AMD EPYC), summing to 2.0 min.", "r²SCAN single point, 8 runs (12 atoms, spin-polarised): from 10 s (240 k-points, light settings) to 19 s (490 k-points) on 16 vCPUs (AMD EPYC), summing to 1.8 min.", "r²SCAN relaxation, 5 runs (spin-polarised): from 14 s (6 atoms, 384 k-points, 6 steps) to 24 s (12 atoms, 216 k-points, 6 steps) on 16 vCPUs (AMD EPYC), summing to 86 s.", "r²SCAN single point with band energies, 3 runs (12 atoms, 490 k-points, spin-polarised): from 19 s (bands at 10 k-points) to 39 s (bands at 356 k-points) on 16 vCPUs (AMD EPYC), summing to 80 s.", "r²SCAN single point with density of states (12 atoms, 90 k-points, 720-point k-mesh for the density of states, spin-polarised): 27 s on 16 vCPUs (AMD EPYC).", "r²SCAN+SOC single point with density of states (12 atoms, 90 k-points, 720-point k-mesh for the density of states): 74 s on 16 vCPUs (AMD EPYC).", "r²SCAN+SOC single point with band energies (12 atoms, 90 k-points, bands at 14 k-points): 31 s on 16 vCPUs (AMD EPYC).", "Together these used 1.9 vCPU-hours."]}}